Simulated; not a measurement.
{"formula": "PbZrO3", "space_group": "R-3", "property": "Seebeck coefficient against doping and temperature", "of": {"carriers": "holes"}, "method": {"name": "Boltzmann equation at a constant relaxation time, on r²SCAN's bands with spin–orbit coupling and without rVV10", "program": "The DFT code and BoltzTraP2 26.3.1", "known_error": "In our only tests with gaps over 1 eV in r²SCAN, on three oxides and TiCoSb, whose gaps reach 2.2 eV, it fell short of all 14 measured coefficients, typically by a third."}, "notes": ["BoltzTraP2 interpolated the bands from 386 k-points that symmetry leaves distinct, and misses further points near the edges by about 1 meV.", "Each mass is that of one parabolic band with as many holes and the same conductivity or Seebeck coefficient.", "The values without an axis are for grains of all orientations side by side.", "While one sign of carrier conducts, the coefficient depends on how the relaxation time changes with energy, and not on its length. The second set of values has scattering in proportion to the density of states, which in doped crystals missed measurements by more, nearly always falling short, and sometimes had the wrong sign.", "Doping only moves the Fermi level in the static crystal's bands, which is crude at 10²¹ per cm³. Phonon drag and polarons are left out, and whether the crystal can be so doped or so heated isn't calculated.", "The remaining notes are on the crystal's structure and ground state.", "The gap in r²SCAN+rVV10 is typically 20 to 30% too narrow, by our tests.", "With spin–orbit coupling a gap in r²SCAN+rVV10 is usually too narrow, so it needn't be nearer the real one than the gap without."], "caution": "The crystal's structure or ground state is in some doubt; see the notes after the results.", "values": {"net_doping_per_cm3": [1e+18, 1e+19, 1e+20, 1e+21], "seebeck_coefficient_microvolt_per_K": {"300 K": [503, 308, 142, 42], "600 K": [616, 419, 232, 77], "900 K": [675, 477, 283, 109]}, "seebeck_coefficient_with_scattering_by_density_of_states_microvolt_per_K": {"300 K": [435, 241, 73, 36], "600 K": [537, 340, 158, 53], "900 K": [603, 406, 217, 67]}, "seebeck_coefficient_by_axis_microvolt_per_K": {"a": {"300 K": [507, 312, 148, 44], "600 K": [623, 426, 238, 78], "900 K": [679, 481, 286, 107]}, "c": {"300 K": [480, 284, 108, 13], "600 K": [566, 369, 179, 52], "900 K": [636, 439, 249, 144]}}, "conductivity_over_relaxation_time_1e18_per_ohm_m_s": {"300 K": [0.028, 0.28, 2.7, 20], "600 K": [0.025, 0.24, 2.4, 19], "900 K": [0.022, 0.21, 2.1, 17]}, "conductivity_over_relaxation_time_by_axis_1e18_per_ohm_m_s": {"a": {"300 K": [0.036, 0.36, 3.4, 29], "600 K": [0.033, 0.32, 3.2, 27], "900 K": [0.029, 0.29, 2.9, 24]}, "c": {"300 K": [0.013, 0.13, 1.1, 3.1], "600 K": [0.0086, 0.085, 0.73, 3.0], "900 K": [0.006, 0.059, 0.54, 3.2]}}, "fermi_level_below_the_valence_band_top_eV": {"300 K": [-0.08, -0.02, 0.06, 0.24], "600 K": [-0.23, -0.11, 0.02, 0.23], "900 K": [-0.41, -0.23, -0.04, 0.21]}, "conductivity_mass_in_electron_masses": {"300 K": [0.99, 1.0, 1.1, 1.4], "600 K": [1.1, 1.2, 1.2, 1.5], "900 K": [1.3, 1.3, 1.3, 1.6]}, "seebeck_mass_in_electron_masses": {"300 K": [1.1, 1.1, 1.2, 1.4], "600 K": [1.3, 1.3, 1.4, 1.3], "900 K": [1.4, 1.4, 1.4, 1.3]}, "highest_power_factor_over_relaxation_time_1e10_W_per_m_K2_s": {"300 K": 6.3, "600 K": 16, "900 K": 24}, "doping_at_that_power_factor_per_cm3": {"300 K": 3e+20, "600 K": 4e+20, "900 K": 5e+20}, "seebeck_coefficient_at_that_power_factor_microvolt_per_K": {"300 K": 91, "600 K": 144, "900 K": 163}, "with_a_coefficient_of_at_least_100_microvolt_per_K": {"highest_power_factor_over_relaxation_time_1e10_W_per_m_K2_s": {"300 K": 6.2}, "doping_at_that_power_factor_per_cm3": {"300 K": 3e+20}, "seebeck_coefficient_at_that_power_factor_microvolt_per_K": {"300 K": 101}}, "gap_of_these_bands_eV": 3.05}, "structure": {"cell": {"a": 5.561, "c": 18.403}, "sites": [["Pb", "6c", 0, 0, 0.1203], ["Zr", "6c", 0, 0, 0.3367], ["O", "18f", 0.0042, 0.3652, 0.939]], "relaxed_in": "r²SCAN+rVV10", "starting_structure": "a calculated one from the Alexandria database"}, "ground_state": {"method": "r²SCAN+rVV10", "program": "dft", "energy_above_hull_meV_per_atom": 89, "magnetic_order": "none"}, "notes_on_the_results": {"notes": ["The bands have a gap of 3.05 eV, against a gap of 3.29 eV without spin–orbit coupling.", "Within 0.3 eV of their top, the valence bands have maxima at Γ (one valley) and at the zone-boundary point k = (0, 0, 1.5) (one valley, 0.11 eV lower). Here k is in the reciprocal axes of the conventional cell. Valleys with a barrier of under 15 meV between them count as one.", "The highest power factor is sought among the dopings of 10¹⁷ to 10²¹ per cm³ that give the coefficient the carriers' own sign, and leave the Fermi level within 0.5 eV of the gap. At 300 K its coefficient is under 100 μV/K in size, so the carriers' own conduction of heat would leave a poor thermoelectric.", "The remaining notes are on the crystal's structure and ground state.", "Another structure of this formula, a measured one (COD 2003071) in space group Pbam, lies 63 meV per atom below the crystal."]}, "run_times": {"this_property": ["r²SCAN single point, 2 runs (10 atoms): 7 s (4×4×4 k-mesh) and 10 s (245 k-points) on 4 vCPUs (AMD EPYC).", "r²SCAN single point with band energies, 3 runs (10 atoms, 4×4×4 k-mesh): from 10 s (bands at 62 k-points) to 15 s (bands at 69 k-points) on 4 vCPUs (AMD EPYC), summing to 36 s.", "r²SCAN+SOC single point with band energies, 3 runs (10 atoms, 4×4×4 k-mesh): from 6 s (bands at 43 k-points) to 40 s (bands at 225 k-points) on 16 vCPUs, summing to 57 s.", "BoltzTraP2, band interpolation and Boltzmann transport (10 atoms, 5 bands, 386 irreducible k-points): 5 s on 4 vCPUs (Intel Xeon).", "BoltzTraP2, band interpolation and search for valleys (10 atoms, 5 bands, 386 irreducible k-points): 3 s on 4 vCPUs (Intel Xeon).", "Together these used 19 vCPU-minutes."]}}